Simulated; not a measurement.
{"formula": "Mn4GaC2", "space_group": "Cmcm", "property": "Bader charges", "method": {"name": "r²SCAN, with Bader's analysis of the density", "program": "our DFT code", "known_error": "In our tests on over 100 crystals, our DFT code's and VASP's mean charges of an element differed by 0.01 e in the median, and by about 0.3 e at most, in perchlorates, where our DFT code's match a calculation with all the electrons."}, "notes": ["Sites are numbered by element in the order of the structure's list, and are given only where an element's atoms differ by 0.05 e or more.", "A Bader charge is not an oxidation state: in a salt it's usually smaller, and in an alloy it also counts how the atoms share the space.", "Our own script averages the atoms' charges, and gives any maximum of the density on a bond between two like atoms of a non-metal or metalloid to those atoms.", "Electrons between the atoms, as in an electride, count as an atom's unless the density has a maximum there.", "The remaining notes are on the crystal's structure and ground state.", "r²SCAN can give a metal moments that are too large, or that the real one lacks, and can choose the wrong order."], "structure": {"cell": {"a": 2.986, "b": 9.963, "c": 10.263}, "sites": [["Mn", "4a", 0, 0, 0], ["Mn", "4c", 0, 0.409, 0.25], ["Mn", "8f", 0, 0.256, 0.5994], ["Ga", "4c", 0, 0.1114, 0.25], ["C", "8f", 0, 0.3636, 0.0606]], "relaxed_in": "r²SCAN", "starting_structure": "a calculated one from the Alexandria database"}, "values": {"mean_charges_e": {"Mn": 0.82, "Ga": -0.46, "C": -1.41}, "charges_of_unlike_sites_e": {"Mn1": 1.09, "Mn2": 0.67, "Mn3": 0.75}, "mean_basin_volumes_Å3": {"Mn": 10.0, "Ga": 16.1, "C": 10.1}}, "ground_state": {"method": "r²SCAN", "program": "our DFT code", "energy_above_hull_meV_per_atom": 51, "magnetic_order": "ferromagnetic"}, "run_times": {"this_property": ["Our DFT code, r²SCAN single point with Bader charges (14 atoms, 640 k-points, spin-polarised): 32 s on 16 vCPUs (AMD EPYC)."]}}